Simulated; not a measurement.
{"formula": "NiCo2Se4", "space_group": "Fd-3m", "property": "magnetic ground state among collinear orders", "method": {"name": "r²SCAN", "program": "dft", "known_error": "On metals of V to Ni other than oxides and halides in our tests, it told rightly whether a magnet has a net moment or is an antiferromagnet in 82 of 96, made strong magnets' net moments 14% too large on average, and gave moments to 13 of 22 that have no magnetic order. Its competing phases and elements may have used any of our builds. Put on one zero, their energies agreed within 0.13 meV per atom in nine of ten, but about one magnetic run in fifty ended in another state."}, "caution": "Some of these results are doubtful; see the notes after them.", "structure": {"origin_choice": 2, "cell": {"a": 9.825}, "sites": [["Ni", "8a", 0.125, 0.125, 0.125], ["Co", "16d", 0.5, 0.5, 0.5], ["Se", "32e", 0.2589, 0.2589, 0.2589]], "relaxed_in": "r²SCAN", "starting_structure": "a calculated one from the Alexandria database"}, "values": {"magnetic_order": "none", "kind_of_order_is_decided_in_this_method": true, "net_moment_μB_per_formula_unit": 0.0}, "ground_state": {"method": "r²SCAN", "program": "dft", "energy_above_hull_meV_per_atom": 0}, "notes_on_the_results": {"notes": ["Learned potentials relaxed some other structures of this formula and put them higher, and DFT didn't calculate them, so one may still be lower.", "No lower state came from starting with parallel or opposed spins."]}}